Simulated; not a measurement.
{"formula": "Ca2LaNbO6", "space_group": "R3", "property": "point defect", "of": {"defect": "Zr on La's site"}, "method": {"name": "r²SCAN supercell at one k-point, searched from several starting structures in PBEsol, relaxed in VASP, given its energies by single points in our DFT code, corrected for its size, and set against HSE06's band edges", "program": "VASP 6.6.1 for the supercells' structures, with our DFT code for their energies, our DFT code for the band edges and the permittivity, and pydefect 0.10.1 for the correction", "known_error": "Twenty donors' levels were 0.15 eV from measured ones on average, but the seven deeper than 0.1 eV were 0.4 off and the worst 1.4; formation energies were 0.5 eV off for Schottky and Frenkel pairs, nearly all in halides, and a like calculation of neutral oxygen vacancies was 0.8 eV off. All those tests but the oxygen vacancies' had VASP's energies for the supercells, and not our DFT code's. The cells weren't relaxed again in our DFT code, which would usually change the energies only slightly. A capture's relaxation and emission peak are more sensitive to that."}, "notes": ["Charges from +1 to −1 were calculated, in a supercell of 60 atoms whose images lie 10.1 Å apart. There, at one mean-value k-point, away from Γ, VASP relaxed ten defect structures with PBEsol, and then, with r²SCAN, the best at each charge that the defect held. A relaxation stops, often at its first step in the second functional, once it is predicted to gain under 4 meV more in the first or 8 meV in the second, and that gain is counted. One that runs out of steps may have up to 50 meV left. The size correction (after Kumagai and Oba) uses a static permittivity of 21.", "Only the nearest neighbours are listed, so longer bonds may be left out. In such a compound of Nb, HSE06's gap may be too wide as well as too narrow, and the levels' depths err with it. The edges' error also passes into the formation energies of charged states, and of those with a shallow or localised carrier.", "The remaining notes are on the crystal's structure and ground state.", "The crystal lies 60 meV per atom above another structure of this formula, one built by analogy with a form of Ca₂NdNbO₆, in space group Pc.", "In a wide-gap oxide of Ti, V, Nb, Ta, Mo or W, the gap in r²SCAN is typically 0 to 15% below the measured edge of absorption, by our tests."], "caution": "Some of these results are doubtful; see the notes after them.", "values": {"host_band_gap_eV": 5.32, "stable_charges": [1, 0], "further_charges_may_be_stable": true, "transition_levels": [{"charges": "+1/0", "above_valence_band_eV": 4.43, "below_conduction_band_eV": 0.89, "kind": "electron localised at the defect"}], "formation_energy_with_fermi_level_at_valence_band_top_eV": {"+1": -3.55, "0": 0.88}, "formation_energy_with_fermi_level_in_mid_gap_eV": -0.89, "growth_for_these_energies": {"favours_the_defect": "most", "chemical_potentials_from_elements_at_0_K_eV": {"Zr": -2.76, "La": -2.67}, "in_equilibrium_with": ["the phases into which the crystal would decompose, in its place", "solid CaO from the Materials Project", "solid Ca₄Nb₂O₉ from the Materials Project", "solid La₃NbO₇ from the Materials Project", "solid CaNb₂O₄ from the Materials Project", "solid La₂Zr₂O₇ from the Materials Project"]}, "unpaired_electrons": {"+1": 0, "0": 1}, "capture_of_a_carrier": {"charge_before": 0, "captures": "hole", "zero_phonon_line_eV": 4.43, "relaxation_energy_eV": 0.97, "mean_phonon_energy_meV": 76, "huang_rhys_factor": 12.8, "classical_barrier_to_nonradiative_capture_eV": 3.06, "emission_peak_if_radiative_eV": 3.46, "emission_width_at_300_K_eV": 0.68}}, "structure": {"cell": {"a": 5.771, "c": 14.967}, "sites": [["Ca", "3a", 0, 0, 0], ["Ca", "3a", 0, 0, 0.4956], ["La", "3a", 0, 0, 0.2241], ["Nb", "3a", 0, 0, 0.71], ["O", "9b", 0.0163, 0.3926, 0.4383], ["O", "9b", 0.066, 0.6712, 0.2839]], "relaxed_in": "r²SCAN", "starting_structure": "a calculated one from the Alexandria database"}, "ground_state": {"method": "r²SCAN", "program": "our DFT code", "energy_above_hull_meV_per_atom": 60, "magnetic_order": "none"}, "notes_on_the_results": {"notes": ["Aligned by the mean electrostatic potential, HSE06's valence-band top lies 0.71 eV below r²SCAN's, and its conduction-band bottom 0.42 eV above r²SCAN's, whose gap is 4.20 eV with the supercell's settings. Unless it is said below, a deep level stays put while those edges move, so its depth changes by that edge's shift.", "The formation energies and levels are from single points in our DFT code with r²SCAN, at the same k-point, on the structures that VASP relaxed: the perfect cell's and the defect's at a charge of +1, and also as the trapped electron distorts it. The elements' energies are our DFT code's too, as the chemical potentials are. The structures, the spins, the orbitals that decide which states count and the relaxation that follows a capture are VASP's. So are r²SCAN's own gap and band edges above, and the energy by which the perfect crystal traps a carrier, which therefore compares only roughly with the energies here.", "At the level (+1/0) the electron is localised on a single Nb (one with 6 O neighbours). Its energy is taken from the orbital that it fills, in the distorted cell with that orbital empty, since r²SCAN would spread it out, and moves with the conduction-band bottom from r²SCAN to HSE06. It isn't known whether the defect can turn negative, since no starting structure put a second electron into the first one's distortion.", "At a charge of +1, it has 6 O at 2.01 to 2.34 Å, where La had 6 O at 2.30 to 2.58 Å. At a charge of 0 the defect has the localised electron. 77% of its orbital is on one Nb. The Nb's 6 bonds to O, of 1.93 to 2.31 Å, lengthen by between 0.01 and 0.12 Å.", "These energies put the crystal 56 meV per atom above its competing phases of other formulas, so it is taken as level with them, which narrows the chemical potentials' range or fixes them.", "At a charge of 0 the defect can capture a hole from the valence-band top, which frees 4.43 eV. The atoms then move, by 1.4 amu^½ Å in mass-weighted distance, and give 0.97 eV to phonons, so the emission peaks at 3.46 eV. Of that relaxation, 0.35 eV is the correction for the cell's size, mostly for the ions' polarisation beyond it. The motion and its forces are only those within the cell. By the forces that set off that motion, the phonons' mean energy is 76 meV, and so the Huang–Rhys factor is 13. That makes the band 0.64 eV wide at half its height in the cold, and 0.68 eV at 300 K. The two states' parabolas cross 3.1 eV up, which is the classical barrier to capture without light. Any error in HSE06's gap passes into these energies. Stiff modes rule the phonons' mean energy, so the Huang–Rhys factor is a lower bound. This isn't the light of a transition within Zr's own d or f shells, which wasn't calculated. The hole is taken from its band's edge, though by this method it first traps itself in this crystal, by 0.74 eV, which would lower the zero-phonon line by as much. In our tests in GaN, this method's emission peaks were 0.15 to 0.9 eV too low.", "Where Zr has a partly filled d or f shell, its levels are less sure, since r²SCAN misplaces such a shell. At a charge of −1 the extra electrons spread widely from each of the search's usual starting structures that settled in PBEsol, whose conduction band lies too low. A DX centre isn't ruled out.", "By this method an electron also traps itself in the perfect crystal, by 0.79 eV, so no more than the rest of its depth binds it to the defect.", "O₂ is taken as no richer than at 1000 K and 1 bar, and all else is at 0 K. With the Fermi level less than 3.55 eV above the valence-band top its energy is below zero, so it would form until it had pushed the Fermi level back. No growth is in equilibrium with so unstable a crystal. Its own atoms' chemical potentials are on average 0.06 eV higher than those that are used, and one element's may be many times that, which would shift the formation energies, but not the levels."]}, "run_times": {"this_property": ["Our DFT code, r²SCAN single point (10 atoms, 4×4×4 k-mesh): 8 s on 4 vCPUs (AMD EPYC).", "Our DFT code, HSE06 single point with band energies (10 atoms, 50 k-points, bands at 6 k-points): 46 s on 16 vCPUs (AMD EPYC).", "Our DFT code, r²SCAN single point with band energies (10 atoms, 5×5×5 k-mesh, bands at 4 k-points): 9 s on 4 vCPUs (AMD EPYC).", "Our DFT code, r²SCAN DFPT Γ-point phonons, permittivity and Born charges with their ground state (10 atoms, 4×4×4 k-mesh, further k-points of its own for the field's response): 19 s on 16 vCPUs (AMD EPYC).", "pydefect, finite-size charge corrections, 17 runs: 2 to 4 s each on 4 vCPUs, summing to 37 s.", "Our DFT code, r²SCAN single point, 3 runs (60 atoms, 1 k-point): from 12 s (charged cell) to 20 s on 4 vCPUs (Intel Xeon), summing to 49 s.", "Our DFT code, r²SCAN single point with band energies (10 atoms, 5×5×5 k-mesh, bands at 16 k-points): 29 s on 4 vCPUs (Intel Xeon).", "Its runs, timed or not, include those on the perfect crystal, and any on an element, but not those behind its hull of competing phases."]}}